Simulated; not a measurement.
{"formula": "CaAl2P2", "space_group": "P6_3/mmc", "property": "relaxed structure and formation energy", "method": {"name": "r²SCAN", "program": "dft", "known_error": "On compounds other than oxides and halides in our tests, it missed measured formation enthalpies by 0.06 eV per atom and volumes by 1.6% on average. Its competing phases and elements may have used any of our builds. Put on one zero, their energies agreed within 0.13 meV per atom in nine of ten, but about one magnetic run in fifty ended in another state."}, "notes": ["A learned potential took the relaxation's first steps, and DFT finished it. No distortion of lower symmetry was looked for, except any that an order of spins or orbitals brings, so the crystal may be unstable against one.", "The hull is built from a list of measured and predicted phases of these elements, in the same method. Most of those were relaxed by a learned potential and then loosely by DFT, which in a few left the potential's cell as it was.", "The formation energy is relative to fcc Ca, fcc Al and black P (measured enthalpies usually start from red P or else from white P, which lies higher).", "Our list of phases has no other structure of this formula, so none was compared."], "caution": "Some of these results are doubtful; see the notes after them.", "values": {"formation_energy_eV_per_atom": -0.89, "energy_above_hull_meV_per_atom": 25, "cohesive_energy_eV_per_atom": 4.1, "band_gap_eV": 0.53, "gap_is_direct": false, "least_direct_gap_eV": 2.08, "density_g_per_cm3": 2.43, "volume_Å3_per_atom": 21.34, "magnetic_order": "none", "dimensions_of_bonding": 3, "is_polar": false, "nearest_neighbours_Å": {"Al–P": 2.43, "Ca–P": 2.92}, "neighbours": {"Ca": "6 P at 2.92 Å [CaP₆ octahedron, angles 82 to 98°]", "Al": "3 P at 2.43 Å and 1 Al at 2.59 Å [AlP₃, with angles of 104°]", "P": "3 Al at 2.43 Å and 3 Ca at 2.92 Å"}, "shortest_distances_of_other_pairs_Å": {"Ca–Al": 3.65, "Ca–Ca": 3.83}, "lowest_mixture_of_other_formulas": [{"formula": "Ca3Al2P4", "space_group": "C2/c", "share_of_atoms": 0.6, "formation_energy_eV_per_atom": -1.194, "structure_is_from": "the Materials Project"}, {"formula": "AlP", "space_group": "F-43m", "share_of_atoms": 0.267, "formation_energy_eV_per_atom": -0.746, "structure_is_from": "the Materials Project"}, {"formula": "Al", "share_of_atoms": 0.133}], "energy_above_that_mixture_meV_per_atom": 25}, "structure": {"cell": {"a": 3.833, "c": 16.77}, "sites": [["Ca", "2a", 0, 0, 0], ["Al", "4f", "1/3", "2/3", 0.1729], ["P", "4f", "1/3", "2/3", 0.6132]], "relaxed_in": "r²SCAN", "before_relaxation": {"source": "a calculated one, made by putting other elements into a structure from the Materials Project or the Crystallography Open Database and relaxing it with the learned potential PET-OMat", "space_group": "P6_3/mmc", "cell": {"a": 3.852, "c": 16.777}, "sites": [["Ca", "2a", 0, 0, 0], ["Al", "4f", "1/3", "2/3", 0.1728], ["P", "4f", "1/3", "2/3", 0.6127]]}}, "notes_on_the_results": {"notes": ["With a gap as narrow as this crystal's, r²SCAN can put the wrong valley lowest, as it does in Ge.", "Through its 6 P, Ca shares edges with 6 Ca and 6 Al, and corners with 6 Al. Through its 3 P, Al shares edges with 3 Ca, and corners with 3 Ca and 6 Al (Al–P–Al 104°).", "The relaxed crystal is itself among the listed phases, one built by analogy with a form of CaGa₂P₂.", "No moments survive from a start with parallel spins.", "The band gap is indirect, from Γ to M. The least direct gap lies at Γ.", "At its size, the gap in r²SCAN is typically 20 to 40% too narrow, by our tests, and can be under half the real one."]}, "run_times": {"relaxation_and_ground_state": ["r²SCAN single point, 2 runs (10 atoms): 7 s (300 k-points) and 9 s (72 k-points, spin-polarised) on 4 vCPUs (AMD EPYC).", "r²SCAN relaxation (10 atoms, 128 k-points, 5 steps): 10 s on 4 vCPUs (AMD EPYC).", "r²SCAN single point with band energies, 2 runs (10 atoms, 128 k-points): 9 s (bands at 18 k-points) and 12 s (bands at 78 k-points) on 4 vCPUs (AMD EPYC).", "Together these used 3.1 vCPU-minutes."]}}